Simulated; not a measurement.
{"formula": "K3FeO3", "space_group": "C2/m", "property": "surface energy and band edges", "of": {"face": "(1 1 -1)", "termination": "K, with K2O at 0.22 Å beneath it as cut"}, "method": {"name": "r²SCAN+U (U = 2.5 eV on Fe) on a slab, with HSE06 for the band edges that are marked so", "program": "dft", "known_error": "Magnets with a gap are untested, and on ten faces of other crystals ionisation energies were on average 0.8 eV too low in r²SCAN and 0.4 eV off in HSE06, and up to 1.7 and 1.1 too low. No slab in those tests had a U."}, "notes": ["The slab was started in the crystal's magnetic order, and no other was tried at the face.", "The band edges are the crystal's own, and leave out the face's states in the gap.", "The moments are sizes, for each element's outermost atoms, however deep those lie. Each is within a sphere whose radius is about 0.4 of its atom's shortest bond, so a change in that bond at the face changes the value by that alone.", "The cut breaks 15.2 K–O (2.53 to 2.99 Å) bonds per nm², for the two new faces together.", "With a U, the d or f electrons at a face may have several states, and no other was sought.", "The slab is bare and stoichiometric. A learned potential (PET-OMat) chose its cut and starting positions, from which r²SCAN+U relaxed it, with its middle held. A reconstruction may have been missed.", "The remaining notes are on the crystal's structure and ground state.", "A real form can lie above another if it is made at high pressure or temperature. DFT can also misrank two forms, as r²SCAN puts rutile above anatase, and hcp Co above bcc.", "In our tests on oxides, the gap in r²SCAN with a U missed measured ones by 0.5 eV on average, and was about as often too wide as too narrow.", "r²SCAN+U can choose the wrong magnetic order, or give one to a crystal that really has none."], "structure": {"cell": {"a": 7.137, "b": 11.074, "c": 6.473, "beta": 102.05}, "sites": [["K", "4g", 0, 0.1885, 0], ["K", "4h", 0, 0.2606, 0.5], ["K", "4i", 0.3736, 0, 0.1457], ["Fe", "4i", 0.1702, 0, 0.6436], ["O", "4i", 0.0978, 0, 0.3353], ["O", "8j", 0.2057, 0.3624, 0.2344]], "relaxed_in": "r²SCAN+U (U = 2.5 eV on Fe)", "starting_structure": "a measured one from the Crystallography Open Database", "slab": {"atoms": 70, "thickness_A": 23.8, "surface_cell": {"a": 6.59, "b": 8.58, "gamma": 68.6}}}, "values": {"surface_energy_J_per_m2": 0.38, "ionisation_energy_eV": 2.73, "electron_affinity_eV": 0.04, "ionisation_energy_hse06_eV": 3.4, "electron_affinity_hse06_eV": -0.26, "filled_surface_states_above_valence_top_eV": 0.11, "tensile_surface_stress_averaged_over_directions_N_per_m": 0.7, "outer_atoms_move_out_from_slab_middle_A": {"K": -0.21}, "moment_within_spheres_of_topmost_atoms_μB": {"Fe": 3.67}, "their_moment_within_spheres_in_the_crystal_μB": {"Fe": 3.65}}, "ground_state": {"method": "r²SCAN+U", "program": "dft", "energy_above_hull_meV_per_atom": 10, "magnetic_order": "antiferromagnetic"}, "notes_on_the_results": {"notes": ["The slab's lowest empty level lies 0.5 eV below the crystal's conduction band. It isn't counted as a state of the face, since it is bound by under 0.7 eV, if at all, and so probably spreads into the vacuum.", "The remaining notes are on the crystal's structure and ground state.", "The crystal lies 10 meV per atom above another structure of this formula, one built by analogy in space group Cmc2_1."]}, "run_times": {"this_property": ["The learned potential PET-OMat, first guess at the structure, which DFT may not use (14 atoms): 13 s on 4 vCPUs (AMD EPYC).", "The learned potential PET-OMat, screening and relaxations of candidate slabs, 3 runs (at most 96 atoms): from 67 s (1 face) to 9.7 min (15 faces) on 16 vCPUs (AMD EPYC), summing to 12 min.", "r²SCAN+U relaxation in a fixed cell, 6 runs (spin-polarised, cell with vacuum): from 37 s (28 atoms, 9 k-points, 5 steps) to 2.1 min (70 atoms, 6 k-points, 4 steps) on 16 vCPUs (AMD EPYC), summing to 6.4 min.", "r²SCAN+U single point, 8 runs (spin-polarised): from 18 s (14 atoms, 80 k-points) to 66 s (42 atoms, 16 k-points, cell with vacuum) on 16 vCPUs (AMD EPYC), summing to 5.7 min.", "r²SCAN+U single point, 4 runs (spin-polarised): from 31 s (14 atoms, 4×4×4 k-mesh) to 48 s (14 atoms, 72 k-points) on 4 vCPUs (AMD EPYC), summing to 2.5 min.", "r²SCAN+U single point with band energies, 3 runs (bands at 20 k-points, spin-polarised, cell with vacuum): from 1.9 min (42 atoms, 16 k-points) to 3.4 min (70 atoms, 12 k-points) on 16 vCPUs (AMD EPYC), summing to 7.3 min.", "r²SCAN+U single point with band energies (14 atoms, 30 k-points, bands at 1 k-point, spin-polarised): 21 s on 4 vCPUs (AMD EPYC).", "HSE06 single point, 4 runs (spin-polarised): from 22 s (14 atoms, 30 k-points) to 89 s (42 atoms, 4 k-points, cell with vacuum) on 16 vCPUs (AMD EPYC), summing to 3.2 min.", "Together these used 9.5 vCPU-hours.", "These runs were for 3 cuts of its faces together."]}}